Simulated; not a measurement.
{"title": "Na dissolved in NbC", "series": ["Guests in NbC, between the sites", "Guests in NbC, on the Nb site", "Na in conducting carbides, between the sites", "Na in conducting carbides, on a metal's site"], "method": "Plane-wave PAW DFT in our DFT code, in a neutral periodic cell of the ideal crystal, of fixed size, at 0 K, with no zero-point energy or spin–orbit coupling. The learned potentials PET-MAD-S 1.6 and PET-OMat-S 1.0 proposed starting structures, and give none of the values. r²SCAN relaxed them with quicker settings: a 2×2×2 k-mesh, a smearing of 0.2 eV, coarser grids, larger cores for a host's late metals, and plane waves that fade out around 390 eV. r²SCAN's energies are single points at those structures, on a 5×5×5 mesh (interpolated from a coarser one) with that cutoff at 390 eV and a search for lower electronic and magnetic states, and are extrapolated from a smearing of 0.1 eV to none. PBEsol, RPBE and optB86b-vdW gave single points on the coarse mesh, with spin only where r²SCAN has moments and with those structures stretched to each one's own lattice, and take r²SCAN's correction for the mesh.", "definitions": "A solution energy is that of putting one guest atom in the crystal, and is positive where that costs energy. The guest comes from body-centred cubic Na. A removed host atom goes to a reservoir at either of two limits. Each is where the host meets that pure element (body-centred cubic Nb; diamond) or, if that comes first, where the other element's vacancies cost nothing. Each method has its own limits, which are named as in r²SCAN. These are outer bounds, which ignore antisites, the host's other compounds and any that the guest would form. A relaxation volume is by how much the defect would swell a free crystal, from the cell's pressure. The strain energy is roughly what that swelling would take off the solution energy, and hasn't been taken off. A route's highest saddle includes the making of any vacancy, and so is its activation energy in equilibrium, along its easiest direction. Routes and sites that aren't listed aren't compared, and may be lower.", "known_errors": "These solution energies haven't been checked against measurements. Interstitials' barriers in compounds haven't been checked against measurements. In compounds, activation energies were on average 51% off the measured ones, and 9 of 10 were too high. That misses our mark for the values. In tests, a final mesh 1.6 times as dense moved 9 solution energies by 0.03 eV on average (0.9% of their size, and 0.06 eV at most). Cells of twice the size moved 15 solution energies by 0.05 eV on average (1.4% of their size, and 0.19 eV at most). VASP in our DFT code's place moved 9 solution energies by 0.01 eV on average (0.3% of their size, and 0.03 eV at most).", "doubts": ["Some of these results are doubtful; see the notes after them."], "host": {"name": "NbC", "structure": "rock salt", "space_group": "Fm-3m (225)", "r²SCAN lattice constants, Å": [4.482, 4.482, 4.482], "r²SCAN bulk modulus, GPa": 311, "supercell": "128 sites, at least 12.68 Å from their images", "formation energy, eV per atom": {"r²SCAN": -0.69, "PBEsol": -0.63, "RPBE": -0.61, "optB86b-vdW": -0.65}, "r²SCAN mean Bader charges, e": {"Nb": 1.85, "C": -1.85}, "r²SCAN chemical potentials, in eV from the pure elements'": {"Nb-rich (where C vacancies cost nothing)": {"Nb": -1.32, "C": -0.06}, "C-rich": {"Nb": -1.38, "C": 0.0}}}, "sites": {"on the Nb site": {"solution energy, eV": {"against pure Nb": {"r²SCAN": 3.49, "PBEsol": 4.07, "RPBE": 3.78, "optB86b-vdW": 3.75}, "Nb-rich (where C vacancies cost nothing)": {"r²SCAN": 2.17, "optB86b-vdW": 2.57}, "C-rich": {"r²SCAN": 2.11, "optB86b-vdW": 2.45}}, "agreement": "r²SCAN, PBEsol, RPBE and optB86b-vdW put its value against pure Nb from 3.49 to 4.07 eV, a spread of 17% of r²SCAN's value.", "in r²SCAN": {"guest's nearest atoms' distances, Å": {"C": [2.32, 2.32, 2.32, 2.33, 2.33, 2.33]}, "guest's Bader charge, e": 0.8, "guest's Bader volume, Å³": 6.0, "guest's moment, μB": 0.0, "relaxation volume, Å³": 1.3, "those distances in the perfect crystal, Å": {"C": [2.24, 2.24, 2.24, 2.24, 2.24, 2.24]}, "guest's distance from the site, Å": 0.01, "largest move of a host atom, Å": 0.09, "strain energy of the fixed cell, eV": 0.0, "atoms around the guest (x y z from it, Å)": "C 0.01 -2.32 0.01; C 0.00 0.01 -2.32; C -2.32 0.01 0.00; C 0.01 0.01 2.33; C 2.33 0.01 0.01; C 0.01 2.33 0.01; Nb 2.22 0.02 2.22; Nb 0.02 2.22 2.22; Nb 2.22 2.22 0.02; Nb 0.02 -2.22 -2.22; Nb -2.21 2.24 -0.01; Nb -0.01 2.24 -2.21; Nb -2.22 -2.22 0.02; Nb 2.24 0.00 -2.20; Nb -2.20 0.00 2.24; Nb -0.01 -2.21 2.24; Nb -2.22 0.02 -2.22; Nb 2.24 -2.21 -0.01"}}, "added, as an interstitial": {"solution energy, eV": {"r²SCAN": 9.35, "PBEsol": 9.11, "RPBE": 9.13, "optB86b-vdW": 9.22}, "agreement": "r²SCAN, PBEsol, RPBE and optB86b-vdW put it from 9.11 to 9.35 eV, a spread of 3% of r²SCAN's value.", "in r²SCAN": {"form": "The guest is on a site of C, 0.26 Å from its centre. An atom of C (2.3 Å from the guest) lies off the sites, 1.53 Å from an atom of C.", "guest's nearest atoms' distances, Å": {"C": [2.26, 2.89], "Nb": [2.41, 2.41, 2.56, 2.59, 2.63, 2.63]}, "guest's Bader charge, e": 0.64, "guest's Bader volume, Å³": 6.5, "guest's moment, μB": 0.0, "relaxation volume, Å³": 17.7, "atoms around the guest (x y z from it, Å)": "C 1.21 -1.49 -1.20; Nb -2.40 0.04 -0.20; Nb 0.20 0.03 2.40; Nb 0.20 2.54 -0.20; Nb -0.03 -2.59 0.03; Nb 0.25 0.09 -2.62; Nb 2.62 0.09 -0.27; C -2.04 0.03 2.05; C 0.19 2.25 2.05; C -2.05 2.25 -0.18; C -2.13 -2.22 -0.15; C 0.15 -2.22 2.13; C -2.02 0.02 -2.39; C 0.32 -2.18 -2.23; C 2.40 0.02 2.03; C 2.24 -2.19 -0.31; C 0.19 2.29 -2.42; C 2.43 2.28 -0.19", "strain energy of the fixed cell, eV": 0.21}}}, "compared": {"Nb-rich (where C vacancies cost nothing)": {"lowest of these sites": {"r²SCAN": "Nb site", "optB86b-vdW": "Nb site"}, "each route's highest saddle over the guest on its lowest site, eV": {"as an interstitial": {"r²SCAN": 8.37, "optB86b-vdW": 8.14}, "by Nb vacancies": {"r²SCAN": 7.74, "optB86b-vdW": 8.04}}, "lowest of these routes": {"r²SCAN": "by Nb vacancies", "optB86b-vdW": "by Nb vacancies"}}, "C-rich": {"lowest of these sites": {"r²SCAN": "Nb site", "optB86b-vdW": "Nb site"}, "each route's highest saddle over the guest on its lowest site, eV": {"as an interstitial": {"r²SCAN": 8.43, "optB86b-vdW": 8.27}, "by Nb vacancies": {"r²SCAN": 7.67, "optB86b-vdW": 7.91}}, "lowest of these routes": {"r²SCAN": "by Nb vacancies", "optB86b-vdW": "by Nb vacancies"}}}, "notes_on_the_results": {"doubts": ["In PBEsol and RPBE, unlike r²SCAN, this ideal crystal would gain by forming vacancies or its elements at any chemical potentials, so they have no values at the limits. In PBEsol that may come only from a slight distortion of the perfect supercell.", "The route as an interstitial has doubts, which its own record lists.", "The route by Nb vacancies has doubts, which its own record lists."]}, "run_times": ["r²SCAN relaxation of the perfect supercell, in our DFT code (128 atoms): 99 s on 16 vCPUs (AMD EPYC).", "r²SCAN single points at the full cutoff, on the fine mesh with a search for lower electronic states, and on the coarse mesh, in our DFT code (128 atoms): 658 s on 16 vCPUs (AMD EPYC).", "single points in PBEsol, RPBE, optB86b-vdW, in our DFT code (128 atoms): 96 s on 8 vCPUs (AMD EPYC).", "relaxations of a reference crystal or molecule in each functional, in our DFT code, 8 runs (1 to 8 atoms): 4 to 18 s each on 8 vCPUs (AMD EPYC).", "a search for single sites' forms with the learned potential PET-OMat-S 1.0, which only proposes structures (128 atoms): 80 s on 4 vCPUs (AMD EPYC).", "r²SCAN relaxations of one site, in our DFT code (128 atoms): 175 s on 8 vCPUs (AMD EPYC 9755).", "r²SCAN single points at the full cutoff, on the fine mesh with a search for lower electronic states, and on the coarse mesh, in our DFT code, 4 runs (128 to 129 atoms): 27 to 31 s each on one H100.", "single points in PBEsol, RPBE, optB86b-vdW, in our DFT code, 2 runs (128 to 129 atoms): 10 to 20 s each on one H100.", "a search for forms and paths with the learned potential PET-OMat-S 1.0, which only proposes structures (129 atoms): 1,040 s on 8 vCPUs (AMD EPYC).", "a stretch of the search for the lowest path, which is many r²SCAN relaxations and elastic bands, in our DFT code (129 atoms): 119 s on one H100."]}